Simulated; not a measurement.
{"formula": "Bi2Ga4O9", "space_group": "Pbam", "property": "relaxed structure and ground state", "method": {"name": "r²SCAN", "program": "VASP 6.6.1", "in_general": "The crystal is relaxed with density functional theory in VASP, a plane-wave PAW code, using r²SCAN, a meta-GGA functional, with spin. DFT starts from a learned potential's guess (PET-MAD or PET-OMat) where that lies near the starting structure, and from the starting structure too where the guess goes far. A few collinear magnetic orders are tried wherever a moment survives, and the relaxation keeps the starting symmetry unless such an order lowers it. All this is at 0 K, for perfectly ordered crystals, without zero-point energy, spin–orbit coupling, a Hubbard U or long-range dispersion forces. VASP gives the energies, forces and stresses, and our own optimiser moves the atoms and the cell, with the stress corrected for the finite cutoff.", "caveats": ["Spin–orbit coupling, which is left out, may narrow this gap. In our tests on 266 insulators with bismuth, pooled over methods from PBE and r²SCAN to hybrids and G₀W₀, it took 0.45 eV off the gap in the median, and up to 1.7."]}, "values": {"volume_Å3_per_atom": 13.09, "density_g_per_cm3": 7.11, "formation_energy_eV_per_atom": -1.825, "cohesive_energy_eV_per_atom": 4.57, "band_gap_eV": 3.41, "least_direct_gap_eV": 3.44, "magnetic_order": "none"}, "structure": {"cell": {"a": 7.971, "b": 8.329, "c": 5.915}, "sites": [["Bi", "4g", 0.1747, 0.3291, 0], ["Ga", "4e", 0, 0, 0.2581], ["Ga", "4h", 0.149, 0.6634, 0.5], ["O", "2d", 0, 0.5, 0.5], ["O", "4g", 0.1478, 0.0682, 0], ["O", "4h", 0.132, 0.0929, 0.5], ["O", "8i", 0.1298, 0.7928, 0.243]], "relaxed_in": "r²SCAN", "starting_structure": "a measured one from the Crystallography Open Database", "before_relaxation": {"space_group": "Pbam", "cell": {"a": 7.93, "b": 8.305, "c": 5.898}, "sites": [["Bi", "4g", 0.1744, 0.3284, 0], ["Ga", "4e", 0, 0, 0.2588], ["Ga", "4h", 0.1482, 0.6622, 0.5], ["O", "2d", 0, 0.5, 0.5], ["O", "4g", 0.1471, 0.0722, 0], ["O", "4h", 0.1341, 0.0935, 0.5], ["O", "8i", 0.1305, 0.7922, 0.2432]]}}, "measured": ["Measured at 300 K: a = 7.930 Å, b = 8.305 Å and c = 5.898 Å (Liu et al., Inorganic Chemistry, 2015; COD 4342602). The relaxed volume is 1.1% larger. In the measured cell, the relaxed fractional coordinates put every atom within 0.04 Å of its measured place."], "notes_on_the_results": {"notes": ["Relaxed Bi₂Ga₄O₉: space group Pbam, 30 atoms in the primitive cell, 13.09 Å³ per atom, 7.11 g/cm³", "Neighbours: Bi has 6 O (4 at 2.14 to 2.44 and 2 at 3.00 Å) [4 more O at 3.57 Å]. Ga1 has 6 O (2 at 1.94 and 4 at 2.01 Å) [GaO₆ octahedron, angles 81 to 97°]. Ga2 has 4 O (1 at 1.81, 1 at 1.84 and 2 at 1.87 Å) [GaO₄ tetrahedron, angles 105 to 113°]. O1 has 2 Ga at 1.81 Å (180° apart). O2 has 2 Ga at 2.01 Å and 2 Bi at 2.18 and 2.44 Å. O3 has 3 Ga (1 at 1.84 and 2 at 1.94 Å). O4 has 2 Ga at 1.87 and 2.01 Å and 2 Bi at 2.14 and 3.00 Å. The shortest Ga–Ga distance is 2.86 Å, Bi–Ga 3.33 Å and Bi–Bi 3.98 Å.", "Formation energy: −1.825 eV per atom, from rhombohedral Bi (space group R-3m), α-Ga (space group Cmce) and O₂ molecules.", "Magnetism: no moments survive from a start with parallel spins.", "Band gap (r²SCAN): 3.41 eV, indirect, from a point near k = (0, 0.22, 0) to the zone-boundary point k = (0, 0, 0.5). The least direct gap is 3.44 eV, at the zone-boundary point k = (0, 0, 0.5). Spin–orbit coupling, which is left out, may narrow this gap. In our tests on 266 insulators with bismuth, pooled over methods from PBE and r²SCAN to hybrids and G₀W₀, it took 0.45 eV off the gap in the median, and up to 1.7. Here k is in the reciprocal axes of the conventional cell."]}, "run_times": {"this_calculation": ["VASP, r²SCAN single point (30 atoms, 3×3×3 k-mesh, spin-polarised, light settings): 99 min on 4 vCPUs (AMD EPYC).", "VASP, r²SCAN single point (30 atoms, 48 k-points): 7.5 min on 16 vCPUs (Intel Xeon).", "The learned potential PET-OMat, finite-difference Hessian to precondition DFT's relaxation (30 atoms): 12 s on 4 vCPUs (AMD EPYC).", "VASP, r²SCAN relaxation (30 atoms, 3×3×3 k-mesh, 2 steps): 9.2 min on 16 vCPUs (AMD EPYC).", "VASP, r²SCAN single point with band energies (30 atoms, 24 k-points, bands at 91 k-points): 27 min on 16 vCPUs (Intel Xeon).", "Together these used 18 vCPU-hours."]}}